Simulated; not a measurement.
{"formula": "Ag3ZnIn", "space_group": "P-1", "property": "plasma frequency and Fermi velocity", "method": {"name": "r²SCAN", "program": "The DFT code and BoltzTraP2 26.3.1", "known_error": "In our tests on 28 metals, its plasma frequencies missed the measured ones by 13% in the median and were mostly too high, most of all in the magnets Fe and FeSn, at 1.7 and 2.6 times the measured."}, "notes": ["BoltzTraP2 interpolated the bands from 4622 irreducible k-points. The sums over the Fermi surface are at 300 K, without spin–orbit coupling. The plasma frequency is Drude's, unscreened. All electrons are taken to have one mean free path λ, which isn't calculated. Correlations that make electrons heavier are left out."], "values": {"plasma_frequency_eV": 6.63, "rms_fermi_velocity_1e5_m_per_s": 11.7, "resistivity_times_mean_free_path_1e-16_ohm_m2": 13.8, "lowest_plasma_frequency_eV": 5.57, "highest_plasma_frequency_eV": 7.2, "resistivity_times_mean_free_path_along_best_axis_1e-16_ohm_m2": 11.8, "resistivity_times_mean_free_path_along_worst_axis_1e-16_ohm_m2": 18.4}, "structure": {"cell": {"a": 5.163, "b": 5.186, "c": 7.441, "alpha": 76.32, "beta": 75.67, "gamma": 68.33}, "sites": [["Ag", "2i", 0.029, 0.2679, 0.3981], ["Ag", "2i", 0.2851, 0.2819, 0.0086], ["Ag", "2i", 0.4617, 0.2213, 0.6175], ["Zn", "2i", 0.4054, 0.7064, 0.7536], ["In", "2i", 0.1065, 0.7967, 0.1842]], "relaxed_in": "r²SCAN", "starting_structure": "a calculated one from the Alexandria database"}, "ground_state": {"method": "r²SCAN", "program": "dft", "energy_above_hull_meV_per_atom": 36, "magnetic_order": "none"}, "notes_on_the_results": {"notes": ["The plasma frequency is 7.20 eV at 22° from a, 6.99 at 8° from the normal to the ac plane and 5.57 at 10° from c, with a root mean square of 6.63. On their own k-mesh, these sums have 0.22 states per eV and atom at the Fermi level.", "The resistivity times λ is 11.8 × 10⁻¹⁶ Ω m² at 22° from a, 12.8 at 7° from the normal to the ac plane and 18.4 at 10° from c, with a harmonic mean of 13.8."]}, "run_times": {"this_property": ["r²SCAN single point with band energies, 12 runs (10 atoms, 280 k-points): from 16 s (bands at 217 k-points) to 32 s (bands at 811 k-points) on 16 vCPUs (AMD EPYC), summing to 5.2 min.", "BoltzTraP2, band interpolation and Boltzmann transport, 3 runs (10 atoms, 5 bands): from 8 s (217 irreducible k-points) to 17 s (1,622 irreducible k-points) on 4 vCPUs (AMD EPYC), summing to 36 s.", "BoltzTraP2, band interpolation and Boltzmann transport (10 atoms, 5 bands, 4,622 irreducible k-points): 41 s on 32 vCPUs (AMD EPYC).", "Together these used 1.8 vCPU-hours."]}}